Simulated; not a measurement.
{"property": "how strain changes a point defect's energies", "host": "zinc-blende ZnSe", "formula": "ZnSe", "defect": "Cl on a site of Se paired with In on a site of Zn", "symbol": "Cl_Se–In_Zn", "method": "Plane-wave PAW DFT, in a supercell of 256 sites with one k-point away from Γ, Gaussian smearing of 0.01 eV and no symmetry, at 0 K and without vibrations, dispersion or spin–orbit coupling. Each charge starts from its own lowest site, structure and spin, which a search of many sites, rebonded shapes and random moves had found in r²SCAN and HSE06, without strain and with an older build. HSE06 relaxed the atoms to 0.005 eV/Å without strain, and to 0.01 at each strain of the series. DD-r²SCAN and r²SCAN each moved the atoms again, without strain. Each method has its own lattice and elastic constants, and its cutoff's middle is 390 eV in HSE06, 450 eV in DD-r²SCAN and 450 eV in r²SCAN. DD-r²SCAN is a dielectric-dependent global hybrid on r²SCAN, whose 15.6% of exact exchange is the inverse of r²SCAN's optical permittivity. G₀W₀ gives only the slope of the host's gap, on r²SCAN's orbitals and lattice and among 6×6×6 k-points. Each relaxed cell was searched for lower electronic states. A strained one starts from the unstrained structure and magnetic order, so another form may come lower under strain. Dipoles come from the stress less the perfect supercell's, averaged over the defect's own symmetry. Charged formation energies have Kumagai and Oba's correction, with r²SCAN's static permittivity and its slope in the strain. Their dipoles take the band edge's own slope, in place of the program's estimated offset.", "known_error": "Against measurements, and as a share of their mean size, HSE06 missed the volumes of 12 dopants in Si, Ge, GaAs and diamond by 20% on average, the pressure shifts of 16 levels in Si, Ge, GaAs and InP by 19%, and the traceless dipoles of 6 defects in Si and diamond by 26%, with every clear sign right. Most of those levels' shifts are largely the band's own. No other host was checked, and so no oxide or nitride.", "definitions": "Strain and stress are positive in tension. The conventional cell's a lies along x and its b in the plane of x and y, and tensors are listed as xx, yy, zz, yz, xz and xy. The elastic dipole is minus the formation energy's slope in the strain, with the atoms' chemical potentials fixed. The relaxation volume is that energy's slope in the pressure, where 1 Å³ is 6.24 meV/GPa. It's the crystal's change of volume at a fixed number of sites. An atom's listed neighbours are only its nearest, and may leave out bonds that are over about a tenth longer. A charged defect's values depend on where its electrons go, and have the Fermi level tied to the valence band's top unless they name the conduction band. Where a strain splits either edge, dipoles and slopes take its mean, while the series takes the highest valence state and the lowest conduction one. Under biaxial strain the crystal is a film on the named plane with a free face, and under uniaxial stress a bar along the named direction with free sides, both by linear elasticity. Slopes are for the printed orientation under each equivalent plane or direction. The series takes at each sign the one that lowers the energy most, as if the defect could turn. Each charge is oriented and turned by itself, so the difference of two charges' printed slopes needn't be a level's.", "notes": ["At the charge +2: In the search this pair lay above its separated parts at every Fermi level, so it isn't bound, and would last only while they can't move."], "host_crystal": {"space_group": "F-43m", "a_b_c_Å": {"HSE06": [5.701, 5.701, 5.701], "DD-r²SCAN": [5.664, 5.664, 5.664], "r²SCAN": [5.667, 5.667, 5.667]}, "volume_per_atom_Å3": {"HSE06": 23.16, "DD-r²SCAN": 22.71, "r²SCAN": 22.74}, "bulk_modulus_GPa": {"HSE06": 62, "DD-r²SCAN": 67, "r²SCAN": 65}, "elastic_constants_in_HSE06_GPa": {"C11": 87, "C12": 50, "C44": 40}, "band_gap_eV": {"HSE06": 2.34, "DD-r²SCAN": 2.82, "r²SCAN": 1.88}, "gap_under_pressure_meV_per_GPa": {"HSE06": 72.1, "DD-r²SCAN": 69.9, "r²SCAN": 65.6, "G₀W₀": 77.5}, "dipole_to_add_per_unit_charge_for_the_conduction_band_in_HSE06_eV": [4.5, 4.5, 4.5, 0.0, 0.0, 0.0]}, "states": [{"charge": 2, "net_spin_μB": 0, "structure_in_HSE06": {"point_group_within_0.04_Å": "3m", "in_words": "One In has 3 Se at 2.56 Å and 1 Cl at 2.58 Å, and lies on a site of Zn, which in the perfect crystal has 4 neighbours at a mean 2.47 Å. One Cl has 1 In at 2.58 Å and 3 Zn at 2.80 to 2.81 Å, and lies on a site of Se, which in the perfect crystal has 4 neighbours at a mean 2.47 Å. The host's other largest moves are Zn by 0.33 Å, Zn by 0.32 Å and Zn by 0.32 Å.", "nearest_atoms_Å": ["In -0.74 -0.74 -0.74", "Cl 0.74 0.74 0.74", "Se 0.85 -2.16 -2.16", "Se -2.16 0.85 -2.16", "Se -2.16 -2.16 0.85", "Zn 2.38 2.38 -0.85", "Zn 2.38 -0.85 2.38", "Zn -0.85 2.38 2.38"]}, "Bader_charges_and_volumes_in_HSE06": "In +1.25 e and 20.4 Å³; Cl -0.68 e and 30.6 Å³; the perfect host's Se -0.86 e and 31.6 Å³; the perfect host's Zn +0.86 e and 14.7 Å³", "elastic_dipole_eV": {"HSE06": [9.0, 9.0, 9.0, -0.3, -0.3, -0.3], "DD-r²SCAN": [9.3, 9.3, 9.3, -0.3, -0.3, -0.3], "r²SCAN": [9.4, 9.4, 9.4, -0.3, -0.3, -0.3]}, "relaxation_volume_Å3": {"HSE06": 23.3, "DD-r²SCAN": 22.3, "r²SCAN": 23.2}, "relaxation_volume_with_the_Fermi_level_at_the_conduction_band_Å3": {"HSE06": 46.4, "DD-r²SCAN": 44.7, "r²SCAN": 44.2}, "slopes_of_the_formation_energy": {"meV_per_%_of_biaxial_strain": {"(0 0 1), (0 1 0), (1 0 0)": {"HSE06": -77, "DD-r²SCAN": -77, "r²SCAN": -78}}, "meV_per_%_of_strain_under_uniaxial_stress": {"[1 1 0], [0 1 1], [1 0 1]": {"HSE06": -36, "DD-r²SCAN": -36, "r²SCAN": -37}, "[1 -1 0], [1 0 -1], [0 1 -1]": {"HSE06": -41, "DD-r²SCAN": -41, "r²SCAN": -42}}}}, {"charge": 0, "net_spin_μB": 0, "structure_in_HSE06": {"point_group_within_0.04_Å": "m", "in_words": "One In has 2 Se at 2.72 Å, 1 Zn at 2.79 Å, 1 Cl at 2.95 Å and 1 Se at 3.15 Å, and lies 1.00 Å from a site of Zn, which in the perfect crystal has 4 neighbours at a mean 2.47 Å. One Cl has 2 Zn at 2.38 Å, and lies 1.00 Å from a site of Se, which in the perfect crystal has 4 neighbours at a mean 2.47 Å. The host's other largest moves are Zn by 0.41 Å, Zn by 0.40 Å and Zn by 0.35 Å.", "nearest_atoms_Å": ["In -0.43 -1.34 -0.43", "Cl 0.43 1.34 0.43", "Zn -1.27 2.12 1.90", "Zn 1.90 2.12 -1.27", "Se 0.39 -2.65 -2.67", "Se -2.67 -2.65 0.39", "Zn 1.54 -1.30 1.54", "Se -2.35 0.25 -2.35"]}, "Bader_charges_and_volumes_in_HSE06": "In +0.71 e and 25.2 Å³; Cl -0.71 e and 27.1 Å³", "elastic_dipole_eV": {"HSE06": [3.1, 8.3, 3.1, 0.6, -3.5, 0.6], "DD-r²SCAN": [2.9, 8.5, 2.9, 0.6, -3.8, 0.6], "r²SCAN": [3.1, 8.4, 3.1, 0.4, -3.7, 0.4]}, "relaxation_volume_Å3": {"HSE06": 12.5, "DD-r²SCAN": 11.4, "r²SCAN": 11.9}, "slopes_of_the_formation_energy": {"meV_per_%_of_biaxial_strain": {"(0 0 1), (1 0 0)": {"HSE06": -78, "DD-r²SCAN": -80, "r²SCAN": -79}, "(0 1 0)": {"HSE06": 32, "DD-r²SCAN": 42, "r²SCAN": 37}}, "meV_per_%_of_strain_under_uniaxial_stress": {"[1 1 0], [0 1 1]": {"HSE06": -45, "DD-r²SCAN": -46, "r²SCAN": -43}, "[1 -1 0], [0 1 -1]": {"HSE06": -33, "DD-r²SCAN": -34, "r²SCAN": -36}, "[1 0 -1]": {"HSE06": -19, "DD-r²SCAN": -17, "r²SCAN": -18}, "[1 0 1]": {"HSE06": 51, "DD-r²SCAN": 59, "r²SCAN": 56}}}}], "levels": [{"transition": "(+2/0)", "above_the_valence_band_eV": {"HSE06": 1.65, "DD-r²SCAN": 1.78, "r²SCAN": 1.22}, "growth_of_its_distance_from_the_valence_band_meV_per_GPa": {"HSE06": -34, "DD-r²SCAN": -34, "r²SCAN": -35}, "growth_of_its_distance_from_the_conduction_band_meV_per_GPa": {"HSE06": 106, "DD-r²SCAN": 104, "r²SCAN": 101}}], "agreement_of_the_methods": "Each of the defect's volumes and slopes has 3 methods. Of the 14 that aren't close to zero, they agree on every sign, and their range is a median 5% of the largest size. They agree on the order of the charges' volumes.", "series_in_HSE06": {"hydrostatic_pressure": {"volume_change_%": [-1.5, 0.0, 1.5], "pressure_GPa": [0.97, 0.0, -0.9], "band_gap_eV": [2.405, 2.338, 2.271], "charge_+2": {"change_in_formation_energy_meV": [137, 0, -137], "the_same_at_the_conduction_band_meV": [272, 0, -270], "mean_distance_from_In_to_its_3_nearest_Se_Å": [2.55, 2.559, 2.568], "mean_distance_from_Cl_to_its_1_nearest_In_Å": [2.583, 2.579, 2.572]}, "charge_0": {"change_in_formation_energy_meV": [70, 0, -76], "mean_distance_from_In_to_its_2_nearest_Se_Å": [2.706, 2.72, 2.734], "mean_distance_from_Cl_to_its_2_nearest_Zn_Å": [2.366, 2.376, 2.385]}, "(+2/0)_above_the_valence_band_eV": [1.62, 1.654, 1.684]}, "biaxial_strain_on_(0 0 1)_unless_another_is_named": {"strain_%": [-2.0, -1.0, 0.0, 1.0, 2.0], "stress_GPa": [-1.68, -0.82, 0.0, 0.77, 1.49], "volume_change_per_unit_strain": 0.85, "band_gap_eV": [2.349, 2.346, 2.338, 2.247, 2.16], "rise_of_the_valence_top_beyond_its_mean_slope_meV": [60, 28, 0, 51, 98], "what_spin–orbit_coupling_would_add_to_that_rise_meV": [1, 0, 0, -23, -39], "charge_+2": {"change_in_formation_energy_meV": [263, 132, 0, 22, 30], "the_same_at_the_conduction_band_meV": [286, 148, 0, -159, -326], "mean_distance_from_In_to_its_3_nearest_Se_Å": [2.549, 2.554, 2.559, 2.564, 2.569], "mean_distance_from_Cl_to_its_1_nearest_In_Å": [2.581, 2.58, 2.579, 2.574, 2.569]}, "charge_0": {"plane": ["(0 1 0)", "(0 1 0)", null, "(0 0 1)", "(0 0 1)"], "change_in_formation_energy_meV": [-93, -40, 0, -78, -157], "mean_distance_from_In_to_its_2_nearest_Se_Å": [2.699, 2.71, 2.72, 2.726, 2.733], "mean_distance_from_Cl_to_its_2_nearest_Zn_Å": [2.346, 2.361, 2.376, 2.375, 2.377]}, "(+2/0)_above_the_valence_band_eV": [1.475, 1.568, 1.654, 1.603, 1.56]}, "uniaxial_stress_along_[1 1 0]_unless_another_is_named": {"strain_%": [-1.0, 0.0, 1.0], "stress_GPa": [-0.81, 0.0, 0.78], "volume_change_per_unit_strain": 0.43, "band_gap_eV": [2.31, 2.338, 2.292], "rise_of_the_valence_top_beyond_its_mean_slope_meV": [45, 0, 26], "what_spin–orbit_coupling_would_add_to_that_rise_meV": [-20, 0, -5], "charge_+2": {"direction": ["[1 1 0]", null, "[1 -1 0]"], "change_in_formation_energy_meV": [124, 0, 7], "the_same_at_the_conduction_band_meV": [68, 0, -84], "mean_distance_from_In_to_its_3_nearest_Se_Å": [2.557, 2.559, 2.562], "mean_distance_from_Cl_to_its_1_nearest_In_Å": [2.575, 2.579, 2.572]}, "charge_0": {"direction": ["[1 0 1]", null, "[1 1 0]"], "change_in_formation_energy_meV": [-55, 0, -48], "mean_distance_from_In_to_its_2_nearest_Se_Å": [2.719, 2.72, 2.726], "mean_distance_from_Cl_to_its_2_nearest_Zn_Å": [2.373, 2.376, 2.381]}, "(+2/0)_above_the_valence_band_eV": [1.564, 1.654, 1.626]}}, "run_times": ["HSE06 relaxation and search for lower states of the perfect supercell, in the DFT code (256 atoms): 89 s on one H100.", "HSE06 relaxation and search for lower states, in the DFT code, 2 runs (256 atoms): 101 to 106 s each on one H100.", "HSE06 relaxations and searches for lower states under strain of the perfect supercell, in the DFT code, 6 runs (256 atoms): 170 to 333 s each on one H100.", "HSE06 relaxations and searches for lower states under strain, in the DFT code, 2 runs (256 atoms): 744 to 773 s each on one H100.", "DD-r²SCAN relaxation and search for lower states of the perfect supercell, in the DFT code (256 atoms): 132 s on one H100.", "DD-r²SCAN relaxation and search for lower states, in the DFT code, 2 runs (256 atoms): 145 to 150 s each on one H100.", "r²SCAN relaxation and search for lower states of the perfect supercell, in the DFT code (256 atoms): 343 s on 32 vCPUs (Intel Xeon).", "r²SCAN relaxation and search for lower states, in the DFT code, 2 runs (256 atoms): 666 to 672 s each on 32 vCPUs (AMD EPYC 9755)."]}